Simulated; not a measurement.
{"formula": "CaH2P4O12", "space_group": "P2_1/c", "property": "lattice thermal conductivity", "of": {"temperature_K": 600}, "method": {"name": "the phonons' Boltzmann equation with three-phonon, four-phonon and isotope scattering, and wave-like tunnelling between branches, on forces from r²SCAN", "program": "The DFT code, phono3py 4.13 and FourPhonon 1.3, with our own scripts for the force constants", "known_error": "In our tests near 300 K, some in PBEsol, crystals that were too anharmonic for this method or had imaginary modes came out at 0.3 to 4 times the measured value."}, "notes": ["An element's sites are numbered in the order in which the structure lists them.", "Wavevectors q are in the reciprocal axes of the conventional cell.", "The remaining notes are on the crystal's structure and ground state.", "The gap in r²SCAN is typically 20 to 30% too narrow, by our tests."], "caution": "Some of these results are doubtful; see the notes after them.", "values": {"conductivity_W_per_m_K": null}, "structure": {"cell": {"a": 5.71, "b": 9.687, "c": 8.859, "beta": 92.49}, "sites": [["Ca", "2a", 0, 0, 0], ["H", "4e", 0.1937, 0.0434, 0.331], ["P", "4e", 0.288, 0.7126, 0.8022], ["P", "4e", 0.3862, 0.2222, 0.4382], ["O", "4e", 0.1385, 0.6931, 0.3858], ["O", "4e", 0.1776, 0.1286, 0.396], ["O", "4e", 0.1883, 0.5859, 0.7274], ["O", "4e", 0.3276, 0.1314, 0.9565], ["O", "4e", 0.4217, 0.6949, 0.1824], ["O", "4e", 0.4998, 0.6549, 0.9121]], "relaxed_in": "r²SCAN", "starting_structure": "a measured one from the Crystallography Open Database"}, "ground_state": {"method": "r²SCAN", "program": "dft", "energy_above_hull_meV_per_atom": 0, "magnetic_order": "none"}, "notes_on_the_results": {"notes": ["The conductivity isn't settled, since the calculation gives its phonons a mean width of 10.9% of their frequencies, which is too wide for the method, whose limit is 8%. That width may be the method's error, since the crystal has stiff bonds, with phonons up to 2890 cm⁻¹, and where such bonds swing, as in a molecular ion, this method can overstate four-phonon scattering. Without four-phonon scattering, whose calculated rates are unsure once they are so high, the mean width would be 3.8%. The fitted force constants give no imaginary phonon.", "The solution itself came to 1.39 W/(m K), as a mean over directions. That and the figures below may be far off, and count as no values. In our tests, crystals that were too anharmonic mostly came out at 0.4 to 0.9 times their measured conductivities, but CuI at 4 times. The force constants were fitted to the forces in 70 randomly displaced supercells, with Born charges found by perturbation theory with r²SCAN.", "By direction, the solution came to 0.95 W/(m K) along a, 1.32 along b and 1.91 along c.", "The heat capacity is 2.58 MJ/(m³ K). In displacements as large as classical thermal motion's, the cubic forces are 20% of the harmonic ones. The strongest bonds set that figure, which says little of a loosely held atom. Over all the modes, most of which carry little heat, the phonons' widths are on average 10.9% of their frequencies, and would be 3.8% without four-phonon scattering. Four-phonon collisions make 45% of the scattering of those that carry the heat.", "Half of the heat is carried by phonons below 66 cm⁻¹, and nine tenths below 555, in a spectrum that reaches 2890 and whose widest gap runs from 1363 to 2782. Half is carried by free paths of over 1.6 nm, in modes that hold 1.4% of the heat capacity. Half is carried by phonons that are faster than 2.4 km/s, and half by those that live longer than 1.1 ps. These medians follow whichever modes still carry the heat, so more scattering can raise them. Those figures are of the mean over directions. In the worst one, half of the heat is carried by modes that hold 0.24% of the heat capacity, and the carriers' velocities have a median component that way of 1.9 km/s, and their lifetimes a median of 2.0 ps. In the best, those are 1.8%, 2.0 km/s and 0.56 ps.", "By frequency, in steps of 100 cm⁻¹ from zero, the shares of the heat are 60, 9, 6, 6, 4, 7, 1 and 2%, with 5% above 800. By branch, counted from the lowest at each wavevector, the first 6 carry 16, 18, 14, 2, 4 and 1%, and the other 108 together 45%.", "These are the 8 modes with the largest shares of the heat on this mesh of 105 wavevectors, each with its number of equivalent wavevectors, its frequency, speed and lifetime, and their joint share: branch 3 at q = (0, 0, 1/5), ×2, 48 cm⁻¹, 6.0 km/s, 3.9 ps, 5.7%; branch 3 at q = (1/7, 0, 0), ×2, 33 cm⁻¹, 4.0 km/s, 5.2 ps, 4.0%; branch 2 at q = (0, 0, 1/5), ×2, 26 cm⁻¹, 3.5 km/s, 7.2 ps, 3.5%; branch 5 at q = (1/7, 0, 1/5), ×2, 68 cm⁻¹, 5.7 km/s, 2.0 ps, 2.6%; branch 1 at q = (0, 0, 1/5), ×2, 23 cm⁻¹, 2.9 km/s, 7.4 ps, 2.5%; branch 1 at q = (0, 1/3, 0), ×2, 34 cm⁻¹, 2.6 km/s, 4.8 ps, 2.3%; branch 1 at q = (0, 1/3, 1/5), ×4, 41 cm⁻¹, 2.6 km/s, 3.1 ps, 2.3%; branch 3 at q = (1/7, 0, −1/5), ×2, 53 cm⁻¹, 4.4 km/s, 2.9 ps, 2.3%. The modes nearest Γ also stand for the longer waves that the mesh misses, so their shares, and those of the lowest frequencies, depend on the mesh. The four-phonon rates are sampled at random, so the lifetime and share of a mode that is scattered mostly that way can be far off.", "It would be 46% higher without four-phonon scattering, the same with one isotope of each element, and the same by relaxation times, which treat every collision as resisting the flow. Tunnelling between modes gives 60% of it, or 0.84 W/(m K), which is left out of the shares of the heat above. Our own correction for the longest sound waves, which phono3py's mesh samples poorly, gives 5% of the conductivity. In grains of 100 nm, whose walls scatter every phonon, it is 1.35 W/(m K), or 97% as much. That includes 0.84 W/(m K) of tunnelling, which was calculated again with the walls' scattering added to the modes' widths. Of the heat in those grains, tunnelling aside, half is carried below 70 cm⁻¹ and nine tenths below 566, and the lowest three branches carry 44%. With tunnelling, the conductivity within such a grain is 0.91 W/(m K) along a, 1.30 along b and 1.85 along c. Tunnelling isn't calculated again for the mean values without four-phonon scattering and with one isotope of each element, but is held at 0.84 W/(m K).", "By the fitted force constants, the lowest optical mode at Γ is 71 cm⁻¹, with 68% of its kinetic energy on O (20% on O6 and 15% on O1), 20% on P (15% on P1) and 12% on Ca; and the lowest mode of the waves that double the cell, at q = (1/2, 0, 0), is 40 cm⁻¹, with 69% of its kinetic energy on O (19% on O2 and 14% on O4) and 27% on P (16% on P1 and 11% on P2). A mode can be low because its atoms are heavy, so these shares needn't show which atom is held most loosely.", "At 600 K its phonons are strongly damped. Heat then also shifts their frequencies, which is left out, and can change the value by a third or more. The widths and the four-phonon share may be too high, and the conductivity too low, since the crystal has stiff bonds, with phonons up to 2890 cm⁻¹, and where such bonds swing, as in a molecular ion, this method can overstate four-phonon scattering. Hydrogen's zero-point motion is large, and its effect on the force constants is left out. In our test, r²SCAN gave LiH 1.5 times its measured conductivity, and NaH 3 times a pressed pellet's.", "A separate calculation of its harmonic spectrum, by frozen waves, found no imaginary mode at its own wavevectors."]}, "run_times": {"this_property": ["Drawing of randomly displaced supercells: 5 s on 4 vCPUs (AMD EPYC).", "r²SCAN single point, 74 runs: from 8 s (114 atoms, 3 k-points) to 35 s (190 atoms, 4 k-points) on 16 vCPUs (AMD EPYC), summing to 24 min.", "r²SCAN DFPT permittivity and Born charges with their ground state (38 atoms, 24 k-points, further k-points of its own for the field's response): 27 s on 16 vCPUs (Intel Xeon).", "phono3py and FourPhonon, phonon Boltzmann transport with three-phonon scattering and randomly sampled four-phonon processes, after a fit of force constants to given forces (38 atoms, 105 three-phonon q-points): 10 min on 16 vCPUs (AMD EPYC).", "Together these used 9.2 vCPU-hours."]}}